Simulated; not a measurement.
{"formula": "HfZr3In2C2", "space_group": "P3m1", "property": "relaxed structure and formation energy", "method": {"name": "r²SCAN", "program": "dft", "known_error": "On alloys and other crystals with few anions or none in our tests, it missed measured formation enthalpies by 0.05 eV per atom and volumes by 1.5% on average. Its competing phases and elements may have used any of our builds. Put on one zero, their energies agreed within 0.13 meV per atom in nine of ten, but about one magnetic run in fifty ended in another state."}, "notes": ["A learned potential took the relaxation's first steps, and DFT finished it. No distortion of lower symmetry was looked for, except any that an order of spins or orbitals brings, so the crystal may be unstable against one.", "The values with spin–orbit coupling rest on a further run, with no atom moved. All the others leave it out.", "The hull is built from a list of measured and predicted phases of these elements, in the same method. Most of those were relaxed by a learned potential and then loosely by DFT, which in a few left the potential's cell as it was.", "In our tests the cohesive energies of 22 transition metals missed by 0.4 eV per atom on average, and a compound carries its elements' errors in proportion.", "The states at the Fermi level are averaged over about 0.1 eV.", "A label such as Zr1 counts that element's sites, in the structure's order.", "Our list of phases has no other structure of this formula, so none was compared."], "structure": {"cell": {"a": 3.351, "c": 14.979}, "sites": [["Hf", "1a", 0, 0, 0], ["Zr", "1a", 0, 0, 0.3341], ["Zr", "1b", "1/3", "2/3", 0.4996], ["Zr", "1b", "1/3", "2/3", 0.8364], ["In", "1a", 0, 0, 0.6683], ["In", "1b", "1/3", "2/3", 0.166], ["C", "1c", "2/3", "1/3", 0.4169], ["C", "1c", "2/3", "1/3", 0.9209]], "relaxed_in": "r²SCAN", "before_relaxation": {"source": "a calculated one from the Open Quantum Materials Database", "space_group": "P3m1", "cell": {"a": 3.359, "c": 15.066}, "sites": [["Hf", "1a", 0, 0, 0], ["Zr", "1a", 0, 0, 0.3357], ["Zr", "1b", "1/3", "2/3", 0.5008], ["Zr", "1b", "1/3", "2/3", 0.837], ["In", "1a", 0, 0, 0.6691], ["In", "1b", "1/3", "2/3", 0.1671], ["C", "1c", "2/3", "1/3", 0.4184], ["C", "1c", "2/3", "1/3", 0.9215]]}}, "values": {"formation_energy_eV_per_atom": -0.829, "energy_above_hull_meV_per_atom": 1, "cohesive_energy_eV_per_atom": 6.26, "band_gap_eV": 0.0, "states_at_fermi_level_per_eV_per_atom": 0.25, "unenhanced_sommerfeld_coefficient_mJ_per_K2_per_mol_of_atoms": 0.59, "density_g_per_cm3": 8.05, "volume_Å3_per_atom": 18.2, "magnetic_order": "none", "formation_energy_with_spin_orbit_eV_per_atom": -0.831, "band_gap_with_spin_orbit_eV": 0.0, "states_at_fermi_level_with_spin_orbit_per_eV_per_atom": 0.25, "dimensions_of_bonding": 3, "is_polar": true, "nearest_neighbours_Å": {"Hf–C": 2.27, "Zr–C": 2.3, "Hf–In": 3.15, "Zr–In": 3.17}, "neighbours": {"Hf": "3 C at 2.27 Å, 3 Zr at 3.12 Å, 3 In at 3.15 Å and 6 Hf at 3.35 Å", "Zr1 and Zr2": "3 C at 2.30 Å, 9 Zr at 3.15 to 3.35 Å and 3 In at 3.17 to 3.18 Å", "Zr3": "3 C at 2.31 Å, 3 Hf at 3.12 Å, 3 In at 3.17 Å and 6 Zr at 3.35 Å", "In1": "6 Zr (3 at 3.17 and 3 at 3.18 Å) and 6 In at 3.35 Å [anticuboctahedron]", "In2": "3 Hf at 3.15 Å, 3 Zr at 3.17 Å and 6 In at 3.35 Å [anticuboctahedron]", "C1": "6 Zr at 2.30 Å [CZr₆ octahedron, angles 86 to 94°]", "C2": "3 Hf at 2.27 Å and 3 Zr at 2.31 Å [CHf₃Zr₃ octahedron, angles 86 to 95°]"}, "lowest_mixture_of_other_formulas": [{"formula": "Zr2InC", "space_group": "P6_3/mmc", "share_of_atoms": 0.625, "formation_energy_eV_per_atom": -0.832, "structure_is_from": "the Materials Project"}, {"formula": "Hf4Zr2In3C3", "space_group": "C2/c", "share_of_atoms": 0.375, "formation_energy_eV_per_atom": -0.825, "structure_is_from": "OQMD"}], "energy_above_that_mixture_meV_per_atom": 1}, "notes_on_the_results": {"notes": ["Through its 3 C, Hf shares edges with 3 Zr, and corners with 6 Hf (Hf–C–Hf 95°) and 3 Zr. Through their 3 C, Zr1 and Zr2 each share edges with 3 Zr, and corners with 9 Zr (Zr–C–Zr 94 to 180°). Through its 3 C, Zr3 shares edges with 3 Hf, and corners with 3 Hf and 6 Zr (Zr–C–Zr 93°). That count leaves out In.", "The formation energy is relative to hcp Hf, ω-Zr (lower in r²SCAN than its usual form), tetragonal In and graphite.", "No lower state came from starting with parallel spins."]}, "run_times": {"relaxation_and_ground_state": ["The learned potential PET-MAD, first guess at the structure, which DFT may not use (8 atoms): 10 s on 4 vCPUs (AMD EPYC).", "r²SCAN single point, 5 runs (8 atoms): from 11 s (324 k-points, light settings) to 27 s (900 k-points) on 4 vCPUs (AMD EPYC), summing to 91 s.", "r²SCAN relaxation (8 atoms, 288 k-points, 5 steps): 25 s on 4 vCPUs (AMD EPYC).", "r²SCAN single point with band energies (8 atoms, 432 k-points, bands at 182 k-points): 12 s on 16 vCPUs (AMD EPYC).", "r²SCAN single point with density of states (8 atoms, 162 k-points, 1,296-point k-mesh for the density of states): 21 s on 4 vCPUs (AMD EPYC).", "r²SCAN+SOC single point with density of states (8 atoms, 162 k-points, 1,296-point k-mesh for the density of states): 22 s on 16 vCPUs (AMD EPYC).", "Together these used 19 vCPU-minutes."]}}